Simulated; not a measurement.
{"fragment": "CH", "formula": "CH", "face": "HfSi(210)", "about": "Part of a network of reactions for the thermal atomic layer deposition of HfSi on itself. The slab was cut from the crystal at rev-vdW-DF2's lattice (a = 6.878, b = 3.778, c = 5.234 Å), and is 6.0 Å thick, with its lowest 42% of atoms held and Si outermost. In rev-vdW-DF2 it had the lowest surface energy of 39 endings of 9 low-index faces that aren't polar, each in its smallest cell, at chemical potentials midway between those of the film's equilibria with its two neighbouring solids. In rev-vdW-DF2's tests of this slab with Cl, CO and an adatom, a finer k-mesh than the energies' moved an energy of adsorption by up to 0.004 eV (0.2%), a wider cell (where the site was the same) by 0.009 eV (0.5%), and more held layers by 0.07 eV (4.1%), where the percentages are of those energies' mean size.", "method": "Plane-wave PAW DFT. rev-vdW-DF2 made the structures and vibrations, from starts that learned potentials proposed, and r²SCAN+rVV10, optB88-vdW and RPBE are single points on those structures. optB88-vdW is close kin to rev-vdW-DF2, so their agreement shows little, and RPBE has no dispersion, so it binds large fragments too weakly. A star marks what is adsorbed. Each fragment is alone in its cell on a clean face, where a film that grows is crowded and rough. Energies are electronic, with no zero-point energy unless they say so. The slab is Hf24Si24, with its lowest 20 atoms held, in a cell of 1.07 nm² by 20 Å, with a dipole correction. Its k-mesh is 2×2 shifted for structures and 3×3 for energies, which are extrapolated from a Gaussian smearing of 0.2 eV. Each energy had a search for lower electronic states. rev-vdW-DF2's also tested for a magnet, and the other methods have spin only where it found one. Free molecules and solids were relaxed in rev-vdW-DF2 too, in cells and meshes of their own, and each method has one cutoff for them and the slab. Atoms count as bonded within 1.22 times the sum of their covalent radii plus 0.1 Å, and hollows of different stacking aren't told apart. Wavenumbers are with the slab held still, so by the reduced mass the stretch of a bond to one of its atoms is too low, by up to about half where that atom is much the lighter.", "search": "The learned potential PET-MAD relaxed 32 starts, which were made by docking it at random sites. It then tried 16 changes to the lowest. Another learned potential relaxed 48 more starts. DFT relaxed 2 of the proposed structures.", "known_errors": ["Against 9 binding energies of H, O and small molecules on Ru, Rh and Ir, derived from measurements, the mean absolute error was 0.33 eV (29% of the mean size) in rev-vdW-DF2, 0.49 (43%) in r²SCAN+rVV10, 0.33 (29%) in optB88-vdW and 0.29 (25%) in RPBE. In rev-vdW-DF2, all of them were too strong. RPBE's error is mostly that of NH₃ and two alkanes, which it binds too weakly or not at all. In rev-vdW-DF2, 7 differences between them of over 0.2 eV (0.61 on average) were 25% off, and 100% had the right sign. So rev-vdW-DF2 missed our pass mark (0.2 eV and 25%, with differences under 50% off and 85% right in sign). Trends between faces are barely tested. No measured case had a halogen, a precursor or a large ligand, or was on Mo or a compound.", "A random 75 early fragments were searched again, about three times as hard and from another seed. In rev-vdW-DF2 that found a state over 0.1 eV lower (3% of a mean formation energy) in 6 of them, by at most 0.8 eV. The larger ones among them had had about 50 to 65 starts on PET-MAD, where later ones have 112."], "formation_energy_eV": {"reaction": "CH4(g) → CH* + 1.5 H2(g)", "rev-vdW-DF2": 1.06, "r²SCAN+rVV10": 1.15, "optB88-vdW": 1.04, "RPBE": 1.46, "range": "0.42 eV, 36% of their mean size (0.11 eV without RPBE)", "signs": "agree"}, "in_rev-vdW-DF2": {"bonded": "C to 2 Hf and 1 Si", "bonds_to_the_slab_Å": {"C1–Si(s)": [1.86], "C1–Hf(s)": [2.15, 2.3]}, "own_bonds_Å": {"C1–H2": 1.1}, "bader_charge_e": -1.54, "bader_charges_e": {"C1": -1.6, "H2": 0.05}, "work_function_eV": {"clean": 4.4, "with_it": 4.41}, "d_band_centre_of_the_bonded_atoms_when_clean_eV": 1.43, "largest_move_of_a_slab_atom_Å": 0.18, "wavenumbers_cm-1": "321 445 475 566 702 3000", "poses_and_their_eV_above_it_on_the_structures_mesh": [["C to 2 Hf and 1 Si", 0.0], ["C to 2 Hf and 1 Si", 0.28]], "structure_Å": "C1 0.00 0.00 0.83; H2 -0.10 0.41 1.84; Hf(s) -0.26 1.60 -0.80; Hf(s) -0.90 -1.55 -0.36; Si(s) 1.63 -0.52 0.08"}, "run_times": ["a search for a fragment's poses with the learned potential PET-MAD (50 atoms): 86 s on 16 vCPUs (AMD EPYC).", "relaxations with a learned potential, and not DFT (50 atoms): 7 s on one shared H100.", "rev-vdW-DF2 relaxation of a slab, 3 runs (48 to 50 atoms): 63 to 158 s each on 16 vCPUs (AMD EPYC, Intel Xeon).", "rev-vdW-DF2 single point on a slab, with a search for lower electronic states, 3 runs (48 to 50 atoms): 19 to 487 s each on 16 vCPUs (AMD EPYC, Intel Xeon).", "r²SCAN+rVV10 single point on a slab, with a search for lower electronic states, 2 runs (48 to 50 atoms): 177 to 219 s each on 16 vCPUs (Intel Xeon).", "optB88-vdW single point on a slab, with a search for lower electronic states, 2 runs (48 to 50 atoms): 33 to 36 s each on 16 vCPUs (AMD EPYC, Intel Xeon).", "RPBE single point on a slab, with a search for lower electronic states, 2 runs (48 to 50 atoms): 28 to 51 s each on 16 vCPUs (AMD EPYC, Intel Xeon).", "rev-vdW-DF2 force constants of an adsorbate by finite differences in the DFT code (50 atoms): 159 s on 16 vCPUs (Intel Xeon)."]}